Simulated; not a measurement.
{"formula": "HgBeSe2", "space_group": "Pna2_1", "property": "spontaneous polarisation and its reversal", "method": {"name": "r²SCAN, by the Berry phase along a path from a relaxed non-polar structure, at 0 K", "program": "The DFT code, with our own scripts for that structure, the path, the branch and the barrier", "known_error": "In our tests on 22 ferroelectric phases, the polarisation at 0 K was typically 28% from the one measured at finite temperature and usually too high, by half or more in all five with barriers under 5 meV per atom. At worst it was 6.6 times the measured one in SrBi₂Ta₂O₉ and 3.5 times in Sn₂P₂S₆, or 1.9 and 2.3 times other published values, which we took up only after seeing those misses. No measurement tests the barrier or the field."}, "notes": ["The polarisation is the change from the reference, a non-polar structure halfway to the reversed crystal, on the one branch that the Berry phase follows over 7 points of a path from there to the crystal, which are interpolated and not relaxed. It is the charge that this route carries, and one that moves other atoms, or turns whole molecules, can give another size or the opposite sign.", "The reference was relaxed with its symmetry held, and is given with its own axes, origin and order of sites.", "The shifts of the crystal's sites run from the reference to the crystal, and are measured from the mean of the Se atoms.", "The reference is the top of the path. Another route could be easier.", "The ideal field comes from the path's steepest slope of the energy against the polarisation, with the whole crystal turning over at once. Real crystals switch at far lower fields, by moving the walls between domains, if they don't break down first.", "Of six far references that were found, DFT was given only the two that a learned potential, PET-OMat, chose after relaxing each itself. No value here is the potential's.", "References were sought only in the crystal's primitive cell. An antipolar order that needs a larger cell wasn't tried, and could lie far lower, even below the crystal.", "The tests that give the known error had no compound of Hg.", "The values leave out spin–orbit coupling.", "The remaining notes are on the crystal's structure and ground state.", "The gap in r²SCAN is typically 20 to 30% too narrow, by our tests.", "With spin–orbit coupling a gap in r²SCAN is usually too narrow, so it needn't be nearer the real one than the gap without."], "caution": "Some of these results are doubtful; see the notes after them.", "structure": {"cell": {"a": 6.797, "b": 8.027, "c": 6.567}, "sites": [["Hg", "4a", 0.0879, 0.1249, 0], ["Be", "4a", 0.0712, 0.6256, 0.0068], ["Se", "4a", 0.0536, 0.5962, 0.6653], ["Se", "4a", 0.1103, 0.1527, 0.5978]], "relaxed_in": "r²SCAN", "starting_structure": "a calculated one from the Alexandria database"}, "values": {"spontaneous_polarisation_μC_per_cm2": 59.9, "switching_barrier_upper_bound_meV_per_atom": 189, "polar_well_depth_upper_bound_meV_per_atom": 189, "ideal_switching_field_upper_bound_MV_per_cm": 28.8, "its_components_along_the_axes_μC_per_cm2": {"c": -60.0}, "quanta_between_branches_μC_per_cm2": {"c": 29.4}, "shifts_along_the_polarisation_Å": {"Hg": 0.86, "Be": 0.82, "Se1": -0.22, "Se2": 0.22}, "reference_band_gap_eV": 1.44, "reference_energy_above_the_crystal_meV_per_atom": 189, "reference_structure": {"space_group": "Pnma", "cell": {"a": 6.938, "b": 7.235, "c": 8.167}, "sites": [["Hg", "4c", 0.0882, 0.25, 0.0948], ["Be", "4c", 0.0717, 0.25, 0.6302], ["Se", "4c", 0.3808, 0.25, 0.6619], ["Se", "4c", 0.4526, 0.25, 0.1072]]}}, "ground_state": {"method": "r²SCAN", "program": "dft", "energy_above_hull_meV_per_atom": 30, "magnetic_order": "none"}, "notes_on_the_results": {"notes": ["The path has a gap at every point that was calculated.", "The search went on to far references, which take a large shear, or a shift of over 1.2 Å for some atom or 0.56 Å as a root mean square. Their paths' values are printed only for comparison, since a real crystal may well not switch by so long a route.", "A far one, in space group P2/c, lies 250 meV per atom above the crystal. Its unrelaxed path's barrier is 666 meV per atom, and it carries 57.5 μC/cm².", "A far one, in space group Pnma, lies 337 meV per atom above the crystal. It gives no polarisation, since it has no gap, or one under 0.15 eV, in r²SCAN (whose gaps are usually too narrow)."]}, "run_times": {"this_property": ["r²SCAN relaxation, 7 runs (16 atoms): from 8 s (36 k-points, 2 steps) to 44 s (36 k-points, 22 steps) on 16 vCPUs (AMD EPYC), summing to 2.1 min.", "r²SCAN single point with band energies, 3 runs (16 atoms): from 10 s (60 k-points, bands at 25 k-points) to 24 s (60 k-points, bands at 123 k-points) on 16 vCPUs (AMD EPYC), summing to 46 s.", "r²SCAN single point with band energies (16 atoms, 36 k-points, bands at 15 k-points): 25 s on 4 vCPUs (AMD EPYC).", "r²SCAN single point with Berry-phase polarisation, 7 runs (16 atoms, 100 k-points): 33 to 41 s each on 4 vCPUs (AMD EPYC), summing to 4.5 min.", "r²SCAN single point with Berry-phase polarisation, 10 runs (16 atoms, 100 k-points): 11 to 24 s each on 16 vCPUs (AMD EPYC), summing to 3.0 min.", "The learned potential PET-OMat, screening of polarisation-switching paths (16 atoms, 6 paths): 42 s on 4 vCPUs (AMD EPYC).", "r²SCAN single point, 2 runs (16 atoms): 13 s (112 k-points) and 19 s (250 k-points) on 16 vCPUs (AMD EPYC).", "Together these used 2.1 vCPU-hours."]}}